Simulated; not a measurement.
{"formula": "MoMn2B4", "space_group": "Immm", "property": "surface energy and work function", "of": {"face": "(0 1 1)", "terminations": ["Mn, with B at 0.50 Å beneath it as cut", "Mo, with Mn at 0.56 Å beneath it as cut"]}, "method": {"name": "r²SCAN on a slab", "program": "dft", "known_error": "In our r²SCAN tests on four faces of Fe and Ni, work functions were 0.25 to 1.0 eV too low, and Fe's mean surface energy matched measurement; other magnets' are untested."}, "notes": ["The slab was started in the crystal's magnetic order, and no other was tried at the face.", "The surface stress is rough: in our test on one face of a metal, it went from 0.8 to 1.9 N/m with the mesh and the thickness.", "The moments are sizes, for each element's outermost atoms, however deep those lie. Each is within a sphere whose radius is about 0.4 of its atom's shortest bond, so a change in that bond at the face changes the value by that alone.", "The cut breaks 30.1 Mn–B (2.14 to 2.22 Å), 30.1 Mo–B (2.34 to 2.43 Å), 10.0 Mn–Mn (2.70 Å), 10.0 Mo–Mn (2.84 Å) and 5.0 Mo–Mo (3.08 Å) bonds per nm², for the two new faces together.", "The slab's two sides differ, so its energy and stress are their means, and any pair of numbers is in the order of the terminations.", "The slab is bare and stoichiometric. A learned potential (PET-OMat) chose its cut and starting positions, from which r²SCAN relaxed it, with its middle held. A reconstruction may have been missed, and no other thickness was tried.", "The remaining notes are on the crystal's structure and ground state.", "r²SCAN can give a metal moments that are too large, or that the real one lacks, and can choose the wrong order."], "values": {"mean_surface_energy_J_per_m2": 2.88, "work_function_eV": [4.08, 4.04], "mean_tensile_surface_stress_averaged_over_directions_N_per_m": 0.7, "outer_atoms_move_out_from_slab_middle_A": [{"Mn": -0.14}, {"Mo": -0.25}], "moment_within_spheres_of_topmost_atoms_μB": [{"Mn": 3.28}, {"Mn": 3.49}], "their_moment_within_spheres_in_the_crystal_μB": [{"Mn": 2.21}, {"Mn": 2.21}]}, "structure": {"cell": {"a": 3.006, "b": 3.084, "c": 12.892}, "sites": [["Mo", "2a", 0, 0, 0], ["Mn", "4j", 0.5, 0, 0.1867], ["B", "4i", 0, 0, 0.4288], ["B", "4j", 0.5, 0, 0.3542]], "relaxed_in": "r²SCAN", "starting_structure": "a calculated one from the Materials Project", "slab": {"atoms": 28, "thickness_A": 12.0, "surface_cell": {"a": 3.01, "b": 6.8, "gamma": 77.2}}}, "ground_state": {"method": "r²SCAN", "program": "dft", "energy_above_hull_meV_per_atom": 12, "magnetic_order": "ferromagnetic"}, "notes_on_the_results": {"notes": ["Another cut of this face gives 2.87 J/m²."]}, "run_times": {"this_property": ["The learned potential PET-OMat, first guess at the structure, which DFT may not use (7 atoms): 10 s on 4 vCPUs (Intel Xeon).", "The learned potential PET-OMat, screening and relaxations of candidate slabs, 3 runs (at most 96 atoms): from 41 s (1 face) to 2.1 min (14 faces) on 16 vCPUs, summing to 3.5 min.", "r²SCAN relaxation in a fixed cell (35 atoms, 54 k-points, spin-polarised, cell with vacuum, 6 steps): 5 s on one H100 GPU.", "r²SCAN relaxation in a fixed cell, 3 runs (spin-polarised, cell with vacuum): from 13 s (14 atoms, 144 k-points, 5 steps) to 2.3 min (28 atoms, 72 k-points, 6 steps) on 16 vCPUs (AMD EPYC), summing to 4.2 min.", "r²SCAN single point, 6 runs (spin-polarised): from 24 s (7 atoms, 3,564 k-points) to 2.0 min (56 atoms, 90 k-points, cell with vacuum) on 16 vCPUs (AMD EPYC), summing to 7.1 min.", "r²SCAN single point, 2 runs (spin-polarised): 2.2 min (14 atoms, 324 k-points, cell with vacuum) and 3.5 min (7 atoms, 3,328 k-points) on 4 vCPUs (Intel Xeon).", "Together these used 4.3 vCPU-hours and 5 s of an H100.", "These runs were for 4 cuts of its faces together."]}}